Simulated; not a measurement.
{"formula": "CuSnF5", "space_group": "C2/c", "property": "refractive index and optical absorption", "method": {"name": "r²SCAN by independent particles, moved to HSE06's gap, without excitons, local fields, phonons or spin–orbit coupling", "program": "dft"}, "notes": ["The remaining notes are on the crystal's structure and ground state.", "r²SCAN puts Cu's and Ag's filled d levels too high, so such a compound's gap is typically 1 to 2 eV too narrow, and can close."], "caution": "Some of these results are doubtful; see the notes after them.", "structure": {"cell": {"a": 8.682, "b": 6.69, "c": 8.032, "beta": 117.47}, "sites": [["Cu", "4e", 0, 0.503, 0.25], ["Sn", "4a", 0, 0, 0], ["F", "4e", 0, 0.9272, 0.25], ["F", "8f", 0.0408, 0.2813, 0.4671], ["F", "8f", 0.2479, 0.4447, 0.8627]], "relaxed_in": "r²SCAN", "starting_structure": "a calculated one from the Alexandria database"}, "values": {"refractive_index_at_589_nm": null, "onset_of_direct_absorption_at_1_per_μm_eV": null}, "ground_state": {"method": "r²SCAN", "program": "dft", "energy_above_hull_meV_per_atom": 95, "magnetic_order": "none"}, "notes_on_the_results": {"notes": ["The unshifted direct gap is under 0.15 eV. The dipoles grow as one over that gap, and a shift doesn't shrink them, so the absorption near the edge can be far too high. So none of the figures in these notes is given as a value.", "Optical spectrum by independent particles, in the DFT code with r²SCAN, without excitons, local fields, phonons or spin–orbit coupling. Every transition is moved up by 0.83 eV, which makes the least direct gap 0.95 eV, as in HSE06. The band gap in HSE06 is 0.92 eV, and without phonons nothing is absorbed between the two.", "The transition across r²SCAN's least direct gap, at Γ, is weak: its Kane energy 2|p|²/m is 0.01 eV, as a mean over polarisations. No transition at that point up to 3.0 eV higher has a mean Kane energy of 1 eV.", "Averaged over polarisations, absorption reaches 1 per μm (10⁴ cm⁻¹) at 0.95 eV, which is 0.03 eV above the band gap of 0.92 eV, and 10 per μm at 1.12 eV. At 589 nm (2.10 eV) it is 22 per μm.", "Some polarisation reaches 1 per μm at 0.95 eV, and at 1.09 eV all of them do, a spread of 0.13 eV. The first polarisation lies along b and the last perpendicular to the ab plane, 90° apart.", "Up to 8 eV, the mean ε₂ has peaks of 10 at 1.2 eV and 0.40 at 5.4 eV.", "With the ions held, the mean permittivity is 5.84 in the static limit, for a long-wave index of 2.42 and a birefringence of 0.676. At 589 nm the mean refractive index is 1.56 (1.56 along b, 1.42 at 9° from c and 1.76 nearly perpendicular to the bc plane), with a birefringence of 0.338. That photon's energy lies above the direct gap, so the index there is the real part of a complex one, and can change fast with the wavelength. The mean index doesn't rise from 656 nm to 486, where it is 1.58 and 1.22, so it has no Abbe number.", "Sunlight (AM1.5G) offers 52.1 mA/cm² above the band gap of 0.92 eV, of which a film 500 nm thick on a mirror, with no reflection at its front, absorbs 50.7. With only the radiative loss of a perfect absorber with that gap, the film's efficiency would be 29.5%.", "The shift exceeds the gap that it corrects, so the strength of the absorption near the edge is uncertain."], "on_the_method": {"known_error": "Our tests don't cover a spectrum that fails its checks."}}, "run_times": {"this_property": ["HSE06 single point with band energies, 2 runs (14 atoms, 75 k-points): 36 s (bands at 5 k-points) and 52 s (bands at 7 k-points) on 16 vCPUs (AMD EPYC).", "HSE06 single point (14 atoms, 75 k-points): 77 s on 16 vCPUs (AMD EPYC).", "r²SCAN single point with independent-particle optics, 2 runs (14 atoms, 297 k-points): 14 s (1 k-point for the optics, 17 empty bands) and 3.1 min (44 empty bands) on 16 vCPUs (AMD EPYC).", "Together these used 98 vCPU-minutes."]}}